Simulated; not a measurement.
{"formula": "Sc4Pt5Zn", "space_group": "P4/mmm", "property": "electric field gradients and quadrupole couplings", "method": {"name": "r²SCAN", "program": "our DFT code", "known_error": "In our tests on 74 crystals, 83 quadrupole couplings of various elements lay typically 10% from the measured ones, and within 25% four times in five, though small ones can be far off."}, "notes": ["The gradients are for atoms at rest. Vzz is the tensor's principal value of largest size. A coupling is the size of eQVzz/h, for the isotope's tabulated quadrupole moment Q (Stone, IAEA, INDC(NDS)-0833, 2021). A site's number counts its element's sites in the structure's order. The gradients are calculated with harder PAW data than usual, which can change the gradients at elements other than Pt by about a tenth.", "Spin–orbit coupling is left out, which can move the gradients at and beside Pt. In our tests it moved some heavy elements' by next to nothing, and Bi's in Bi₂Se₃ by over half."], "caution": "Some of these results are doubtful; see the notes after them.", "values": {"sites": {"Sc1": {"Vzz_1e21_V_per_m2": -0.24, "asymmetry": 0.0, "isotope": "45Sc", "quadrupole_coupling_size_MHz": 1.27, "highest_NQR_line_MHz": 0.272}, "Sc2": {"Vzz_1e21_V_per_m2": 0.73, "asymmetry": 0.0, "isotope": "45Sc", "quadrupole_coupling_size_MHz": 3.9, "highest_NQR_line_MHz": 0.835}, "Zn": {"Vzz_1e21_V_per_m2": null}}}, "structure": {"cell": {"a": 3.276, "c": 15.845}, "sites": [["Sc", "2g", 0, 0, 0.1052], ["Sc", "2g", 0, 0, 0.3136], ["Pt", "1c", 0.5, 0.5, 0], ["Pt", "2h", 0.5, 0.5, 0.2099], ["Pt", "2h", 0.5, 0.5, 0.411], ["Zn", "1b", 0, 0, 0.5]], "relaxed_in": "r²SCAN", "starting_structure": "a calculated one from the Alexandria database"}, "ground_state": {"method": "r²SCAN", "program": "our DFT code", "energy_above_hull_meV_per_atom": 25, "magnetic_order": "none"}, "notes_on_the_results": {"notes": ["In 10²¹ V/m², Vzz comes out as +0.18 (asymmetry 0.00) at Zn. That isn't given as a value, since it changes much with the k-points.", "At Pt1, a coarser mesh of k-points changes the gradient by 10%.", "By Löwdin's projections, Pt1's d orbitals hold 9.06 electrons, and dxy + dx²−y² − (dxz + dyz)/2 − dz² is −0.02, with z along the axis of Vzz; Pt2's d orbitals hold 9.05 electrons, and dxy + dx²−y² − (dxz + dyz)/2 − dz² is 0.00, with z along the axis of Vzz; Pt3's d orbitals hold 9.16 electrons, and dxy + dx²−y² − (dxz + dyz)/2 − dz² is +0.04, with z along the axis of Vzz. These counts move charge from anions to cations, so they compare only between sites with like neighbours, and to about 0.03 electron. A positive imbalance makes Vzz more positive, but uneven p orbitals, which aren't counted, often outweigh it.", "The gradient at Pt1, Pt2 and Pt3 is what is left of large parts that cancel. In our repeats of gradients over 0.3 × 10²¹ V/m² that passed our other checks, our DFT code's and VASP's sizes differed by over a quarter at 3 of 36 sites of Pd and 12 of 55 of Pt.", "At Sc1 and Sc2, a coarser mesh of k-points may change the gradient by up to a quarter, or by 0.04 × 10²¹ V/m² where it is small."]}, "run_times": {"this_property": ["Our DFT code, r²SCAN single point with electric field gradients, 2 runs (10 atoms, 800 eV cutoff): 25 s (1,176 k-points) and 35 s (2,352 k-points) on 16 vCPUs (AMD EPYC).", "Our DFT code, r²SCAN single point (10 atoms, 512 k-points): 27 s on 4 vCPUs (AMD EPYC).", "Together these used 18 vCPU-minutes."]}}